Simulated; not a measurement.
{"formula": "CaRh2Ge", "space_group": "P6_3/mmc", "property": "optical response and colour of a metal", "method": {"name": "r²SCAN", "program": "dft", "known_error": "In our tests on 21 metals, its reflectance near 633 nm missed the measured one by 4 percentage points in the median, but by 19 to 28 in copper, TiN and AuAl₂, and in an earlier test by 38 in VN."}, "notes": ["The spectrum is that of independent particles, without local fields or spin–orbit coupling. The free electrons' damping isn't calculated, but taken as 0.1 eV. The transitions between bands are smeared by 0.1 eV, and their lifetimes, which would smooth peaks and dips, are left out.", "A reflectance is a flat surface's at normal incidence, and the colour is that of its mirror reflection in daylight. They and ε are means over polarisations. The film is free-standing and has that mean ε, and the sunlight is AM1.5G. The sphere is far smaller than the wavelength, and a value for a range is a mean over photon energy.", "The lowest plasmon is taken as the first energy at which ε₁ rises through zero with an ε₂ under 2, or under 5 if that zero is sharp. The strongest peak of energy loss can lie far higher. Over 8 eV ε₁ often grazes zero, so the plasmon can be many eV wide, and another zero could have counted. Its energy hasn't been tested against measurement."], "values": {"unscreened_plasma_energy_of_free_electrons_eV": 3.41, "least_unscreened_plasma_energy_over_polarisations_eV": 2.3, "polarisation_of_plasmon_and_onset": "along c", "lowest_plasmon_eV": 11.01, "interband_onset_eV": null, "reflectance_percent": {"450 nm": 55, "550 nm": 65, "633 nm": 61, "650 nm": 61}, "permittivity_at_633_nm": {"ε1": -5.0, "ε2": 19}, "interband_ε2": {"0.5 eV": 80, "0.75 eV": 45, "1 eV": 31, "1.25 eV": 37, "1.5 eV": 26, "2 eV": 19, "3 eV": 7.6, "5 eV": 6.0}, "plasmonic_quality_−ε1/ε2_at_633_nm": 0.27, "colour_CIELAB": {"L*": 83, "a*": -4, "b*": 7, "C*": 8}, "sunlight_absorbed_by_an_opaque_piece_percent": 37, "daylight_through_a_10_nm_film_percent": 25, "width_of_hyperbolic_range_eV": 0.0, "absorption_of_a_small_sphere_in_water_um2_per_um3": {"400 to 700 nm": 22, "700 to 1350 nm": 4.2}, "mean_interband_ε2_from_800_to_2500_nm": 39}, "structure": {"cell": {"a": 5.596, "c": 15.342}, "sites": [["Ca", "2c", "1/3", "2/3", 0.25], ["Ca", "4f", "1/3", "2/3", 0.0415], ["Rh", "12k", 0.1669, 0.3338, 0.6295], ["Ge", "2a", 0, 0, 0], ["Ge", "2b", 0, 0, 0.25], ["Ge", "2d", "1/3", "2/3", 0.75]], "relaxed_in": "r²SCAN", "starting_structure": "a guess, made by putting other elements into another crystal's structure, and relaxing or resizing it with learned potentials"}, "ground_state": {"method": "r²SCAN", "program": "dft", "energy_above_hull_meV_per_atom": 5, "magnetic_order": "none"}, "notes_on_the_results": {"notes": ["The free electrons' plasma energy is 3.41 eV (2.3 across c and 4.9 along c). The plasmon is given for light polarised along c, where the crystal conducts best. That polarisation's ε₁ first rises through zero at 5.01 eV, but with an ε₂ of 5.7 that is too damped to count as a plasmon. The lowest zero that is sharp, or has little loss, is the plasmon at 11.01 eV.", "For light polarised along c, the ε₂ of the transitions between bands is already over 1 at 0.3 eV, the lowest energy that is looked at, so no onset is given. A clear window, in which it stays under 1 just above the plasmon, is looked for only where the plasmon lies under 5 eV.", "At 633 nm, by axis, ε is 1.1 + 21i across c and −17 + 14i along c. Depending on the polarisation, it reflects 54% across c and 76% along c, a contrast of 22 points.", "The absorption of a small sphere of it in water has no strong, clear peak between 0.5 and 5 eV, but rises to 57 μm² per μm³ by 5 eV. The sphere's plasmon needs ε₁ near −3.5 and a small ε₂.", "From 6.55 eV to 8 eV, the highest that is looked at, ε₁ is negative for one polarisation and positive for another, and that is the widest of several such stretches. But to count as hyperbolic it has to be larger in size than ε₂ in both, and no such range is 0.05 eV wide. Within that stretch it comes nearest at 7.31 eV, where ε is 0.93 + 4.4i across c and −1.2 + 5.6i along c."]}, "run_times": {"this_property": ["r²SCAN single point with independent-particle optics (24 atoms, 192 k-points, 389 bands, k·p interpolation between the k-points): 3.0 min on 16 vCPUs (Intel Xeon)."]}}